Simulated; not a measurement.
{"formula": "Ba5Bi3Cl", "space_group": "I4/mcm", "property": "orbital make-up of the electronic states", "method": {"name": "r²SCAN+rVV10, with Löwdin's projections of the states", "program": "our DFT code", "known_error": "In our tests on 61 crystals, our DFT code and VASP agreed within 0.05 eV on a centre and 1 point on a share nine times in ten, but another choice of orbitals often changes a share by 10 to 60% of itself, and typically moves a centre by 0.1 eV, or by 0.3 for an early metal's d and 0.7 for a metal's p."}, "notes": ["Our DFT code projects the states on free atoms' orbitals, made orthogonal by Löwdin's method, and our own script averages over energy, so counts and shares are approximate.", "A shell's centre is the mean energy of the middle 80% of its filled states, over all its element's atoms, and its marks are the means around their 10% and 90% points. Its count includes its share of the bonds, so a formally empty shell has one too.", "Energies are from the valence-band top, and states are counted down to −17 eV. A shell may have gaps between its marks, so its centre is a mean and needn't be a level. Weight in a distant band can pull a mark far out, and the centre too.", "The shares of the highest filled and the lowest empty state are means over any states that are degenerate with them. Those within 0.3 eV can differ, since a flatter band nearby can outweigh that state.", "The rest of the states lies in shells that aren't named, such as most elements' outer s, or in no orbital, as between the atoms. At the lowest empty state it is so large that the named shells are a poor description. Most metals' empty p shells aren't projected on, so their neighbours' counts and shares take in part of that weight.", "The empty d shell of Ba is projected on for the shares, and not for the counts.", "The d shell of Ba is wide enough to take in part of the neighbours' states, so its weight in the filled states can be too high.", "These states are calculated without spin–orbit coupling, which would split Ba 5p and Bi 6p, and could mix or swap the make-up of the band edges.", "The remaining notes are on the crystal's structure and ground state.", "The ground state's two gaps alone don't show whether spin–orbit coupling has inverted the bands.", "Without spin–orbit coupling, the gap in r²SCAN+rVV10 of a compound of Pb, Bi or Po can be far wider than the real one, as it is in PbTe and Bi₂Te₃.", "With spin–orbit coupling a gap in r²SCAN+rVV10 is usually too narrow, unless the bands are inverted, so it needn't be nearer the real one than the gap without."], "structure": {"cell": {"a": 9.53, "c": 16.803}, "sites": [["Ba", "4c", 0, 0, 0], ["Ba", "16l", 0.167, 0.667, 0.1349], ["Bi", "4a", 0, 0, 0.25], ["Bi", "8h", 0.3557, 0.8557, 0], ["Cl", "4b", 0, 0.5, 0.25]], "relaxed_in": "r²SCAN+rVV10", "starting_structure": "a calculated one from the Alexandria database"}, "values": {"filled_shells": {"Ba 5p": {"electrons_per_atom": 6.0, "centre_eV": -14.24, "lower_mark_eV": -14.5, "upper_mark_eV": -14.0}, "Bi 6s": {"electrons_per_atom": 1.9, "centre_eV": -9.92, "lower_mark_eV": -10.2, "upper_mark_eV": -9.8}, "Bi 6p": {"electrons_per_atom": 4.9, "centre_eV": -1.45, "lower_mark_eV": -2.2, "upper_mark_eV": -0.7}, "Cl 3p": {"electrons_per_atom": 5.8, "centre_eV": -5.79, "lower_mark_eV": -6.0, "upper_mark_eV": -5.7}}, "shares_within_0.3_eV_of_the_valence_band_top_percent": {"Bi 6p": 60, "Ba 5d": 32, "Cl 3p": 1, "Bi 6s": 1, "the rest": 6}, "shares_within_0.3_eV_of_the_conduction_band_bottom_percent": {"Ba 5d": 71, "Bi 6s": 5, "Bi 6p": 4, "Cl 3p": 1, "the rest": 20}, "shares_of_the_highest_filled_state_percent": {"Bi 6p": 68, "Ba 5d": 23, "Cl 3p": 3, "Bi 6s": 1, "the rest": 5}, "shares_of_the_lowest_empty_state_percent": {"Ba 5d": 26, "Bi 6s": 19, "the rest": 55}}, "ground_state": {"method": "r²SCAN+rVV10", "program": "our DFT code", "energy_above_hull_meV_per_atom": 116, "magnetic_order": "none"}, "notes_on_the_results": {"notes": ["The highest energy at which Ba 5p holds most of the states is −13.77 eV, and the next band begins 3.55 eV above that.", "The remaining notes are on the crystal's structure and ground state.", "The crystal lies 116 meV per atom above another structure of this formula, one from our own calculations in space group P6_3/mcm."]}, "run_times": {"this_property": ["Our DFT code, r²SCAN+rVV10 single point with density of states, 2 runs (18 atoms, 4×4×4 k-mesh, 7×7×7 k-mesh for the density of states): 78 s to 2.1 min each on 16 vCPUs (Intel Xeon).", "Of these, the runs added for the analysis of the shells (methods run: r²SCAN+rVV10) used 21 vCPU-minutes.", "Of these, the runs added for the analysis of the band edges (methods run: r²SCAN+rVV10) used 34 vCPU-minutes.", "A calculation may also rest on runs that weren't added for it."]}}